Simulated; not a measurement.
{"kind": "a ferroelectric domain wall's energy and its barrier to moving", "material": "HfO₂", "phase": "the polar orthorhombic phase (Pca2₁), with its long axis a, its polar and spacer layers of oxygen stacked along b, and its polar axis c. Its non-polar parent is taken as the cubic fluorite", "condition": "on its own relaxed lattice", "wall": "180° wall on (110), with the tetragonal pattern reversed and the polar layers in register", "domains": "B is A under the operation (a,b,−c) about a cation's site of the cubic fluorite. The tetragonal pattern is the oxygen columns' alternating shift along a.", "route": "As the wall moves, the threefold oxygens pass through the cations' plane, into the next tetrahedron along c.", "method": "Plane-wave PAW DFT at 0 K, with no applied field and no zero-point energy, in our DFT code, whose builds are named with the runs below. The main method is r²SCAN+rVV10, on whose forces the structures were relaxed. The periodic cell has 180 sites and two walls, and is 54 Å long. Its first two vectors are the single domain's, and its third was free. The two domains were joined at a plane and relaxed, from 1 start. The learned potential PET-MAD then relaxed 15 shaken or shifted copies of one wall, and DFT tried 2 of the other forms that it found. The step is a climbing elastic band of 7 images, on which one wall moves by 3.62 Å to its next like place, everywhere at once. PET-MAD relaxed 4 starting paths, and DFT 2 of them, with steps that the potential proposed. For those starts and steps, a rough term for long-range electric fields was added to the potential. All that was done again in r²SCAN and PBEsol, each from its own relaxed crystal. The values in LDA and HSE06 are single points on the main method's structures, stretched to each one's own lattice, which tend to agree better than separate relaxations would. Our DFT code's energies are on a 4×3×1 k-mesh through Γ, where the relaxations had it shifted, at a cutoff of 540 eV (510 in HSE06). Its search for lower electronic states was on for each of those points, which were closed shells, without spin. A real wall moves far more easily, by small nuclei and with the help of heat.", "numerical_checks": "In a few early wurtzites and PbTiO₃, VASP's wall energies and barriers on the same structures lay within 3% of these. In 19 walls a search three times as wide changed no energy by over 0.1%, and lowered no barrier by over 3.4 mJ/m² (7%). In short cells of 17 wurtzites and PbTiO₃ the RPA's wall energies lay 3 to 14% over r²SCAN's, and its barriers within 9%. In AgI, CuI and CuBr its energies were 25 to 290% higher, and its barriers up to 41%. In nine fluorites its energies lay within 3%, but for the Pbca wall's, which were about 10 mJ/m² (35 to 71%) lower, and its barriers were up to 54% higher. In longer cells GaN's values moved by under 1%, and the energy and barrier of PbTiO₃'s 90° wall by 1.5 and 11%.", "series": ["Domain walls in HfO₂, on its own relaxed lattice, changing the wall", "The 180° wall on (110), with the tetragonal pattern reversed and the polar layers in register, moving so that the threefold oxygens pass through the cations' plane, into the next tetrahedron along c, in crystals of the fluorite family on their own lattices, changing the crystal"], "lab_check": "No measured wall energy, barrier or binding energy was found for HfO₂ or ZrO₂, so these values are unchecked. Of the first twelve 180° walls calculated in Hf₀.₅Zr₀.₅O₂, the main method's lowest is the one that is locally Pbca, which is the one that has been imaged (PMC8814215). That is a weak test, since earlier calculations agree. A preprint's line scans find more La at two of HfO₂'s walls than in the domains (arXiv:2603.15041), and our mark, set beforehand, was that La paired with a vacancy binds by over 0.05 eV at more than half of the walls. It does so at four of the six that were calculated, one of them by only 0.07 eV, and the other two give no binding, since the vacancy hops. That too is weak, as it tests only a sign, and our rule for telling a hop was settled after those runs.", "doubts": ["Some of these results are doubtful; see the notes after them."], "wall_energy_mJ_per_m2": {"r²SCAN+rVV10": 171.3, "r²SCAN": 184.7, "PBEsol": 165.7, "LDA": 167.5, "HSE06": 200.4}, "barrier_to_one_step_mJ_per_m2": {"r²SCAN+rVV10": 47.7, "r²SCAN": 53.6, "PBEsol": 51.2, "LDA": 50.6, "HSE06": 57.0}, "frame": "The wall lies in the xy plane, with the domain A above it and B below, and a step moves it upwards, so that B grows. From the non-polar parent, A's cations are shifted against its anions towards +x, and B's towards −x, and at a 90° wall both towards +z as well. A row is a line of atoms along x.", "in_r²SCAN+rVV10": {"single_domain": {"lattice_Å": {"a": 5.231, "b": 5.018, "c": 5.043}, "change_of_polarisation_as_the_wall_passes_by_Berry_phases_µC_per_cm2": 136.1}, "expansion_across_the_wall_pm": -7, "offset_of_A's_cation_lattice_from_B's_along_x_and_y_pm": [5, 2], "rows_across_the_wall": {"columns": "element, height above the wall (Å), shift along x (Å) from the middle of its four cations in the cubic parent", "rows": ["O -8.1 0.576", "O -8.1 0.000", "O -6.3 0.001", "O -6.3 0.580", "O -4.5 0.591", "O -4.5 -0.001", "O -2.7 -0.010", "O -2.7 0.630", "O -0.9 0.835", "O -0.9 0.011", "O 0.9 -0.011", "O 0.9 -0.835", "O 2.7 -0.630", "O 2.7 0.010", "O 4.5 0.001", "O 4.5 -0.591", "O 6.3 -0.580", "O 6.3 0.000", "O 8.1 0.000", "O 8.1 -0.576"]}, "bonds_and_charges": {"about": "An ion's neighbours are the counter-ions within 1.27 times the mean of its three shortest bonds.", "in_a_domain": {"Hf": {"ions_by_number_of_neighbours": {"7": 4}, "shortest_mean_longest_bond_Å": [2.028, 2.143, 2.227], "least_and_most_Bader_charge": [2.73, 2.73]}, "O": {"least_and_most_Bader_charge": [-1.37, -1.36]}}, "within_2.9_Å_of_the_wall": {"Hf": {"ions_by_number_of_neighbours": {"7": 8}, "shortest_mean_longest_bond_Å": [2.017, 2.143, 2.261], "least_and_most_Bader_charge": [2.72, 2.73]}, "O": {"least_and_most_Bader_charge": [-1.37, -1.35]}}, "the_same_at_the_top_of_the_step": {"Hf": {"ions_by_number_of_neighbours": {"6": 1, "7": 5}, "shortest_mean_longest_bond_Å": [1.989, 2.143, 2.276], "least_and_most_Bader_charge": [2.72, 2.73]}, "O": {"least_and_most_Bader_charge": [-1.37, -1.35]}}}, "step": {"wall's_area_in_the_cell_Å2": 36.6, "images'_energies_meV": [0, 31, 108, 94, 109, 81, 109, 105, 0], "share_of_the_step's_dipole_by_formal_charges": [0.0, 0.05, 0.17, 0.27, 0.35, 0.56, 0.59, 0.84, 1.0], "furthest_move": "O, by 1.09 Å", "order": "The cell's 2 moving rows go partly out of step."}}, "in_r²SCAN": {"lattice_Å": {"a": 5.246, "b": 5.03, "c": 5.059}, "change_of_polarisation_as_the_wall_passes_by_Berry_phases_µC_per_cm2": 138.7}, "in_PBEsol": {"lattice_Å": {"a": 5.228, "b": 5.018, "c": 5.042}, "change_of_polarisation_as_the_wall_passes_by_Berry_phases_µC_per_cm2": 135.6}, "band_edges": {"about": "On the k-mesh, with the potentials lined up in the middles of the domains.", "r²SCAN+rVV10": {"gap_of_a_single_domain_eV": 4.993, "gap_of_the_cell_with_walls_eV": 4.968, "shifts_of_its_valence_and_conduction_edges_eV": [-0.02, -0.05]}, "HSE06": {"gap_of_a_single_domain_eV": 6.127, "gap_of_the_cell_with_walls_eV": 6.103, "shifts_of_its_valence_and_conduction_edges_eV": [-0.02, -0.05]}}, "structure_in_r²SCAN+rVV10": {"about": "The atoms within 5.5 Å of the plane where the domains were joined, in Å.", "cell": [[5.043, 0.0, 0.0], [0.0, 7.249, 0.0], [0.0, -1.313, 54.179]], "atoms": ["Hf -0.031 3.541 -4.311", "Hf -0.017 7.294 -4.440", "O -0.686 5.504 -3.772", "O 1.806 4.587 -4.648", "O 1.235 1.880 -4.621", "O 3.757 1.756 -4.705", "Hf 2.472 5.172 -2.744", "Hf 2.500 1.684 -2.895", "O 1.187 3.408 -2.442", "O 3.712 3.387 -2.628", "O -0.617 7.959 -2.525", "O 1.862 6.999 -3.419", "Hf 0.059 0.071 -0.719", "Hf -0.145 3.850 -0.839", "O -0.328 1.984 -0.072", "O 2.015 1.078 -1.033", "O 1.220 5.600 -1.118", "O 3.746 5.648 -1.020", "Hf 2.662 1.710 0.835", "Hf 2.458 5.490 0.714", "O 1.297 -0.039 1.113", "O 3.814 -0.087 1.016", "O 0.502 4.482 1.029", "O 2.846 3.577 0.067", "Hf 0.017 3.876 2.890", "Hf 0.045 0.388 2.739", "O 0.655 5.810 3.415", "O 3.134 4.850 2.520", "O 1.330 2.152 2.438", "O 3.848 2.173 2.624", "Hf 2.534 5.515 4.436", "Hf 2.548 2.020 4.307", "O 1.282 3.681 4.616", "O 3.803 3.804 4.700", "O 0.711 0.974 4.643", "O 3.203 0.056 3.767"]}, "notes_on_the_results": {"doubts": ["In r²SCAN+rVV10: The band may rise 0.01 eV (11% of its height) higher between two of its images."]}, "run_times": ["r²SCAN+rVV10 relaxation of the unit cell in our DFT code, with starts or steps proposed by the learned potential PET-MAD, and its Berry phases (12 atoms): 73 s on 8 vCPUs (AMD EPYC).", "r²SCAN+rVV10 relaxations and elastic bands of a clean wall in our DFT code, with starts or steps proposed by the learned potential PET-MAD (180 atoms): 8,542 s on 16 vCPUs (AMD EPYC).", "r²SCAN+rVV10 single points in our DFT code, with a search for lower electronic states (180 atoms): 2,190 s on 16 vCPUs (AMD EPYC).", "LDA relaxation of the unit cell in our DFT code, with starts or steps proposed by the learned potential PET-MAD, and its Berry phases (12 atoms): 55 s on 8 vCPUs (AMD EPYC).", "LDA single points in our DFT code, with a search for lower electronic states (180 atoms): 562 s on 16 vCPUs (AMD EPYC).", "HSE06 relaxation of the unit cell in our DFT code, with starts or steps proposed by the learned potential PET-MAD (12 atoms): 63 s on 8 vCPUs (AMD EPYC).", "HSE06 single points in our DFT code, with a search for lower electronic states (180 atoms): 229 s on one H200.", "r²SCAN relaxation of the unit cell in our DFT code, with starts or steps proposed by the learned potential PET-MAD, and its Berry phases (12 atoms): 61 s on 8 vCPUs (AMD EPYC).", "r²SCAN relaxations and elastic bands of a clean wall in our DFT code, with starts or steps proposed by the learned potential PET-MAD (180 atoms): 8,225 s on 16 vCPUs (AMD EPYC).", "r²SCAN single points in our DFT code, with a search for lower electronic states (180 atoms): 2,955 s on 16 vCPUs (Intel Xeon).", "PBEsol relaxation of the unit cell in our DFT code, with starts or steps proposed by the learned potential PET-MAD, and its Berry phases (12 atoms): 63 s on 8 vCPUs (AMD EPYC).", "PBEsol relaxations and elastic bands of a clean wall in our DFT code, with starts or steps proposed by the learned potential PET-MAD (180 atoms): 13,930 s on 16 vCPUs (AMD EPYC).", "PBEsol single points in our DFT code, with a search for lower electronic states (180 atoms): 609 s on 16 vCPUs (Intel Xeon)."]}